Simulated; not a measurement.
{"formula": "FeRhNbO6", "space_group": "P4_2nm", "property": "infrared spectrum", "method": {"name": "PBEsol+U (U = 3.5 eV on Fe and 3.5 eV on Rh), from the harmonic vibrations at Γ and the Born charges", "program": "dft", "known_error": "In our tests of r²SCAN on 200 measured infrared and Raman lines of 41 crystals, half of the frequencies were within 1.6% and nine in ten within 7%, soft ones worst, but no intensity was compared with a measurement; none of those tests was on a magnet or was in PBEsol+U."}, "notes": ["By symmetry, the optical modes are 3B1 + 9B2, seen in Raman spectra alone; 8A1 + 14E, seen in both Raman and infrared spectra; and 3A2, seen in neither.", "Only a few kinds of bond are examined in naming a mode's motion, so it may also stretch others.", "The lines are at their harmonic, transverse frequencies. Stability away from Γ wasn't calculated. Intensities are areas, averaged over directions and for a mole of the formula as it's written. A relative one has the largest as 100, and is null where symmetry forbids the line. Brackets give the direction of the field that is absorbed. Only the main shares of the kinetic energy are given.", "The remaining notes are on the crystal's structure and ground state.", "r²SCAN+U can choose the wrong magnetic order, or give one to a crystal that really has none."], "caution": "Some of these results are doubtful; see the notes after them.", "values": {"infrared_active_lines": 22, "strongest_line_cm-1": null}, "structure": {"cell": {"a": 4.637, "c": 9.157}, "sites": [["Fe", "2a", 0, 0, 0], ["Rh", "2a", 0, 0, 0.3327], ["Nb", "2a", 0, 0, 0.6627], ["O", "4c", 0.1971, 0.1971, 0.1688], ["O", "4c", 0.1974, 0.1974, 0.502], ["O", "4c", 0.201, 0.201, 0.8291]], "relaxed_in": "r²SCAN+U (U = 2.5 eV on Fe)", "starting_structure": "a calculated one from the Alexandria database"}, "ground_state": {"method": "r²SCAN+U", "program": "dft", "energy_above_hull_meV_per_atom": 88, "magnetic_order": "antiferromagnetic", "kind_of_order_is_decided_in_this_method": false}, "notes_on_the_results": {"notes": ["In r²SCAN+U the gap is under 0.3 eV, so the crystal was relaxed again in PBEsol+U, with a U of 3.5 eV on Fe and 3.5 eV on Rh. These results are for that crystal, and the structure that is given is the one from which it began. The new cell is 0.7% smaller, and its gap on the k-mesh is 0.20 eV. In PBEsol+U the gap is only 0.20 eV, under the 0.3 eV that we ask of an infrared spectrum. So the spectrum's numbers are only as calculated, and none but the number of lines counts as a value.", "The second strongest line, at 188 cm⁻¹, is 80% as strong as the strongest, so a small error could make them change places.", "The Born charges, as means over directions and each element's atoms, are 4.54 for Fe, 4.54 for Rh, 9.10 for Nb and −3.03 for O. A line's dipole needn't follow from the mean Born charges, since their principal values run from 2.60 to 6.74 for Rh and from −5.93 to −0.92 for O.", "The remaining notes are on the crystal's structure and ground state.", "The magnetic order is undecided, since the lowest states are too close to rank with confidence.", "The crystal has moments on Rh, which has no U, and in our tests on such compounds so narrow a gap in r²SCAN+U was typically a seventh of HSE06's.", "The ground state leaves out spin–orbit coupling, which is strong on Rh, and can change or remove the moments, and with them the order and any gap."]}, "run_times": {"this_property": ["PBEsol+U single point, 4 runs (36 atoms, 32 k-points, spin-polarised): 38 to 87 s each on 4 vCPUs (Intel Xeon), summing to 3.8 min.", "PBEsol+U single point, 2 runs (36 atoms, spin-polarised): 29 s (100 k-points) and 38 s (128 k-points) on 16 vCPUs (Intel Xeon).", "PBEsol+U search for the lowest filling of the orbitals (36 atoms, 9 k-points, spin-polarised, light settings): 3.8 min on 4 vCPUs (Intel Xeon).", "PBEsol+U relaxation (36 atoms, 75 k-points, spin-polarised, 6 steps): 40 s on 16 vCPUs (Intel Xeon).", "PBEsol+U single point with band energies, 2 runs (36 atoms, 100 k-points, spin-polarised): 25 s (bands at 16 k-points) and 71 s (bands at 35 k-points) on 16 vCPUs (Intel Xeon).", "PBEsol+U DFPT Γ-point phonons, permittivity and Born charges with their ground state (36 atoms, 100 k-points, further k-points of its own for the field's response, spin-polarised): 19 min on 16 vCPUs (Intel Xeon).", "Together these used 6.4 vCPU-hours."]}}